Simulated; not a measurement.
{"formula": "CaY2Al9", "space_group": "R-3m", "property": "electric field gradients and quadrupole couplings", "method": {"name": "r²SCAN", "program": "dft", "known_error": "In our tests on 74 crystals, 83 quadrupole couplings of various elements lay typically 10% from the measured ones, and within 25% four times in five, though small ones can be far off."}, "notes": ["The gradients are for atoms at rest. Vzz is the tensor's principal value of largest size. A coupling is the size of eQVzz/h, for the isotope's tabulated quadrupole moment Q (Stone, IAEA, INDC(NDS)-0833, 2021). A site's number counts its element's sites in the structure's order."], "caution": "Some of these results are doubtful; see the notes after them.", "values": {"sites": {"Ca": {"Vzz_1e21_V_per_m2": 0.25, "asymmetry": 0.0, "isotope": "43Ca", "quadrupole_coupling_size_MHz": 0.248, "highest_NQR_line_MHz": 0.053}, "Y": {"Vzz_1e21_V_per_m2": 2.47, "asymmetry": 0.0}, "Al1": {"Vzz_1e21_V_per_m2": 0.54, "asymmetry": 0.0, "Vzz_axis": "along c", "isotope": "27Al", "quadrupole_coupling_size_MHz": 1.9, "highest_NQR_line_MHz": 0.569}, "Al2": {"Vzz_1e21_V_per_m2": -1.47, "asymmetry": 0.0, "Vzz_axis": "along c", "isotope": "27Al", "quadrupole_coupling_size_MHz": 5.21, "highest_NQR_line_MHz": 1.56}, "Al3": {"Vzz_1e21_V_per_m2": 0.66, "asymmetry": 0.52, "Vzz_axis": "at 82° to its shortest bond (to Al)", "isotope": "27Al", "quadrupole_coupling_size_MHz": 2.33, "highest_NQR_line_MHz": 0.666}}}, "structure": {"cell": {"a": 5.599, "c": 26.24}, "sites": [["Ca", "3a", 0, 0, 0], ["Y", "6c", 0, 0, 0.1425], ["Al", "3b", 0, 0, 0.5], ["Al", "6c", 0, 0, 0.3358], ["Al", "18h", 0.163, 0.837, 0.249]], "relaxed_in": "r²SCAN", "starting_structure": "a calculated one from the Alexandria database"}, "ground_state": {"method": "r²SCAN", "program": "dft", "energy_above_hull_meV_per_atom": 39, "magnetic_order": "none"}, "notes_on_the_results": {"notes": ["By Löwdin's projections, Al1's p orbital along the axis of Vzz holds 0.69 electrons, and the two across it 0.82 each on average; Al2's p orbital along the axis of Vzz holds 0.71 electrons, and the two across it 0.70 each on average; Al3's p orbital along the axis of Vzz holds 0.67 electrons, and the two across it 0.80 each on average. These counts move charge from anions to cations, so they compare only between sites with like neighbours, and to about 0.03 electron. In our tests an imbalance of under 0.2 electron followed the gradient poorly.", "At Ca and Y, a coarser mesh of k-points may change the gradient by up to a quarter, or by 0.04 × 10²¹ V/m² where it is small."]}, "run_times": {"this_property": ["r²SCAN single point with electric field gradients (12 atoms, 864 k-points): 6 s on 16 vCPUs (AMD EPYC).", "r²SCAN single point with electric field gradients (12 atoms, 392 k-points): 10 s on 4 vCPUs (AMD EPYC).", "r²SCAN single point (12 atoms, 392 k-points): 13 s on 4 vCPUs (AMD EPYC).", "Together these used 3.1 vCPU-minutes."]}}